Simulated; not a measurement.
{"formula": "CaNb3O8", "space_group": "Cm", "property": "orbital make-up of the electronic states", "method": {"name": "r²SCAN, with Löwdin's projections of the states", "program": "our DFT code", "known_error": "In our tests on 61 crystals, our DFT code and VASP agreed within 0.05 eV on a centre and 1 point on a share nine times in ten, but another choice of orbitals often changes a share by 10 to 60% of itself, and typically moves a centre by 0.1 eV, or by 0.3 for an early metal's d and 0.7 for a metal's p."}, "notes": ["Our DFT code projects the states on free atoms' orbitals, made orthogonal by Löwdin's method, and our own script averages over energy, so counts and shares are approximate.", "A shell's centre is the mean energy of the middle 80% of its filled states, over all its element's atoms, and its marks are the means around their 10% and 90% points. Its count includes its share of the bonds, so a formally empty shell has one too.", "What a shell has below the lowest energy that is counted, as in the 2s bands of N, O and F, is left out, so its count can be short.", "Energies are from the Fermi level, and states are counted down to −12 eV. A shell may have gaps between its marks, so its centre is a mean and needn't be a level. Weight in a distant band can pull a mark far out, and the centre too.", "Densities of states are of both spins, and are converged to about 5%, except beside narrow peaks and in dips. Those at the Fermi level are averaged over about 0.1 eV, so beside a steep edge they take in its tail.", "The rest of the states lies in shells that aren't named, such as most elements' outer s, or in no orbital, as between the atoms. Most metals' empty p shells aren't projected on, so their neighbours' counts and shares take in part of that weight.", "The empty d shell of Ca is projected on for the shares, and not for the counts.", "The d shell of Ca is wide enough to take in part of the neighbours' states, so its weight at the Fermi level can be too high.", "The remaining notes are on the crystal's structure and ground state.", "Without a U, r²SCAN can turn an insulating oxide or halide with moments into a metal.", "r²SCAN can give a metal moments that are too large, or that the real one lacks, and can choose the wrong order."], "caution": "The crystal's structure or ground state is in some doubt; see the notes after the results.", "values": {"filled_shells": {"Nb 4d": {"electrons_per_atom": 2.6, "centre_eV": -6.41, "lower_mark_eV": -8.0, "upper_mark_eV": -2.1}, "O 2p": {"electrons_per_atom": 4.9, "centre_eV": -5.5, "lower_mark_eV": -7.7, "upper_mark_eV": -3.9}}, "states_at_the_fermi_level_per_eV_per_atom": 0.086, "mean_states_per_eV_per_atom_in_ranges_from_the_fermi_level": {"−1.5 to 0 eV": 0.056, "−0.3 to 0 eV": 0.21, "0 to 0.3 eV": 0.097, "0 to 1.5 eV": 0.4}, "shares_at_the_fermi_level_percent": {"Nb 4d": 87, "O 2p": 10, "the rest": 3}, "states_at_the_fermi_level_per_eV_per_atom_of_its_element": {"Ca 3d": 0.003, "Nb 4d": 0.3, "O 2p": 0.013}}, "structure": {"cell": {"a": 13.183, "b": 3.917, "c": 6.931, "beta": 105.27}, "sites": [["Ca", "2a", 0, 0, 0], ["Nb", "2a", 0.0973, 0, 0.5838], ["Nb", "2a", 0.2967, 0, 0.0075], ["Nb", "2a", 0.3896, 0, 0.5821], ["O", "2a", 0.0719, 0, 0.3218], ["O", "2a", 0.1514, 0, 0.914], ["O", "2a", 0.2503, 0, 0.6389], ["O", "2a", 0.3388, 0, 0.2988], ["O", "2a", 0.4255, 0, 0.9027], ["O", "2a", 0.5555, 0, 0.6101], ["O", "2a", 0.8161, 0, 0.0097], ["O", "2a", 0.937, 0, 0.62]], "relaxed_in": "r²SCAN", "starting_structure": "a calculated one from the Alexandria database"}, "ground_state": {"method": "r²SCAN", "program": "our DFT code", "energy_above_hull_meV_per_atom": 97, "magnetic_order": "ferromagnetic", "kind_of_order_is_decided_in_this_method": false}, "notes_on_the_results": {"notes": ["Within 1.5 eV of the Fermi level the density of states, per eV and atom and averaged over about 0.1 eV, is highest (0.65) at +1.30 eV. Unaveraged, it is under 0.002, as in a gap or a very light band, from about −3.48 to −0.72 eV.", "The remaining notes are on the crystal's structure and ground state.", "The magnetic order is undecided, since the lowest states are too close to rank with confidence.", "The gap depends on the order: in r²SCAN and on the same k-points, another state, with opposed spins and no net moment, has a gap of 0.26 eV."]}, "run_times": {"this_property": ["Our DFT code, r²SCAN single point with density of states, 2 runs (12 atoms, 600 k-points, 3,240-point k-mesh for the density of states, spin-polarised): 3.8 to 4.0 min each on 16 vCPUs (AMD EPYC).", "Of these, the runs added for the analysis of the shells (methods run: r²SCAN) used 64 vCPU-minutes.", "Of these, the runs added for the analysis of the Fermi level (methods run: r²SCAN) used 61 vCPU-minutes.", "A calculation may also rest on runs that weren't added for it."]}}